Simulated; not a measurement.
{"step": "HCOOH* → CHOH* + O*", "face": "Rh(100)", "about": "Part of a network of reactions for the thermal atomic layer deposition of Rh on itself. The slab was cut from the crystal at rev-vdW-DF2's lattice (a = 3.811 Å), and is 7.6 Å thick, with its lowest 60% of atoms held. In rev-vdW-DF2 its surface energy is 14% above that of the lowest face that was tried, (111). In rev-vdW-DF2's tests of this slab with Cl, CO and an adatom, a finer k-mesh than the energies' moved an energy of adsorption by up to 0.01 eV (0.6%), a wider cell (where the site was the same) by 0.007 eV (0.4%), and more held layers by 0.02 eV (1.1%), where the percentages are of those energies' mean size.", "method": "Plane-wave PAW DFT in our DFT code. rev-vdW-DF2 made the structures and vibrations, from starts that learned potentials proposed, and r²SCAN+rVV10, optB88-vdW and RPBE are single points on those structures. optB88-vdW is close kin to rev-vdW-DF2, so their agreement shows little, and RPBE has no dispersion, so it binds large fragments too weakly. A star marks what is adsorbed. Each fragment is alone in its cell on a clean face, where a film that grows is crowded and rough. Energies are electronic, with no zero-point energy unless they say so. The slab is Rh80, with its lowest 48 atoms held, in a cell of 1.16 nm² by 25 Å, with a dipole correction. Its k-mesh is 2×2 shifted for structures and 3×3 for energies, which are extrapolated from a Gaussian smearing of 0.2 eV. Each energy had a search for lower electronic states. rev-vdW-DF2's also tested for a magnet, and the other methods have spin only where it found one. Wavenumbers are with the slab held still, so by the reduced mass the stretch of a bond to one of its atoms is too low, by up to about half where that atom is much the lighter. Reactants and products are each at their lowest found, and apart, from runs that aren't among those timed here. Free molecules and solids were relaxed in rev-vdW-DF2 too, in cells and meshes of their own, and each method has one cutoff for them and the slab. Atoms count as bonded within 1.22 times the sum of their covalent radii plus 0.1 Å, and hollows of different stacking aren't told apart.", "search": "The learned potential PET-MAD began 18 scans and 40 guesses with the bonds half made, and refined the lowest, which it also tried at 24 other places. Another learned potential climbed from 32 copies of the lowest tops. DFT tried 3 of the lowest paths, and a lower one may exist. Moves between sites and conformers are taken to be faster than the step. One calculator jumped between all these structures, which is the likely cause of any warning on its trajectory's energy.", "known_errors": ["Against 15 barriers of small molecules on Ru, Rh, Ir and NiAl, derived from measurements (three are those of functionals that match molecular beams, one of them RPBE), the mean absolute error was 0.41 eV (46% of the mean size) in rev-vdW-DF2, 0.50 (55%) in r²SCAN+rVV10, 0.35 (39%) in optB88-vdW and 0.16 (18%) in RPBE. On average rev-vdW-DF2 put the 7 from the gas 0.56 eV (77%) too low, the 5 splittings on the surface 0.29 eV (31%) too low and the 3 recombinations 0.28 eV (22%) too high. In rev-vdW-DF2, 29 differences between them of over 0.2 eV (0.87 on average) were 58% off, and 86% had the right sign. So rev-vdW-DF2 missed our pass mark (0.2 eV and 25%, with differences under 50% off and 85% right in sign). RPBE met it. Trends between faces are barely tested. No measured case had a halogen, a precursor or a large ligand, or was on Mo or a silicide.", "A random 162 steps were searched again on PET-MAD alone, about three times as hard and from another seed. In rev-vdW-DF2 its top was over 0.1 eV lower (about 14% of a typical barrier) in 24, and that much higher in 11. Only 10 of the lower ones were converged saddles that lead to the products, and those were at most 0.5 eV lower.", "As a test of the program alone, VASP made r²SCAN+rVV10 single points on the same structures for 1099 steps of smaller fragments without spin. Its barriers differed from our DFT code's by a mean 0.004 eV (0.6% of their mean size), and by at most 0.03."], "outcome": "The top is a saddle that was converged on DFT's forces, with a negative curvature along its mode. DFT relaxations from its two sides gave the structures before and after it. Those could stop at 0.05 eV/Å, so either may be a shelf and no true minimum.", "top_above_the_reactants_eV": {"rev-vdW-DF2": 0.85, "r²SCAN+rVV10": 0.82, "optB88-vdW": 0.87, "RPBE": 1.16, "range": "0.34 eV, 37% of their mean size (0.05 eV without RPBE)"}, "top_above_the_free_molecule_eV": {"rev-vdW-DF2": 0.07, "r²SCAN+rVV10": -0.15, "optB88-vdW": 0.04, "RPBE": 0.99, "range": "1.14 eV, 365% of their mean size (0.22 eV without RPBE)", "signs": "differ"}, "reaction_energy_eV": {"rev-vdW-DF2": -0.01, "r²SCAN+rVV10": -0.15, "optB88-vdW": 0.04, "RPBE": 0.35, "range": "0.50 eV, 364% of their mean size (0.19 eV without RPBE)", "signs": "differ"}, "rates": {"about": "By transition-state theory, at kT/h over the highest in free energy of the top and the two sides, with no tunnelling, diffusion or count of equivalent paths. Where two fragments meet, a constant is per site, and is to be multiplied by both coverages. The adsorbate's atoms vibrate harmonically on a rigid slab, with imaginary modes and those under 50 cm⁻¹ raised to that, which understates the entropy of what is loosely bound.", "°C": [200, 300, 400], "forward": {"rev-vdW-DF2_zero_point_change_to_the_top_eV": -0.05, "rev-vdW-DF2_prefactor_over_the_top_at_300_°C_per_s": "5.0e+11", "log10_rate_constant_per_s": {"rev-vdW-DF2": [3.1, 4.6, 5.7], "r²SCAN+rVV10": [3.4, 4.9, 5.9], "optB88-vdW": [2.9, 4.5, 5.6], "RPBE": [-0.1, 1.9, 3.4], "range": [3.5, 3.0, 2.5], "range_without_RPBE": [0.5, 0.4, 0.3]}}, "backward": {"rev-vdW-DF2_zero_point_change_to_the_top_eV": 0.03, "rev-vdW-DF2_prefactor_over_the_top_at_300_°C_per_s": "3.2e+12", "log10_rate_constant_per_s": {"rev-vdW-DF2": [2.9, 4.6, 5.8], "r²SCAN+rVV10": [1.8, 3.7, 5.0], "optB88-vdW": [3.3, 4.9, 6.0], "RPBE": [3.6, 5.1, 6.2], "range": [1.8, 1.4, 1.2], "range_without_RPBE": [1.5, 1.2, 1.0]}}, "from_the_gas": {"about": "Of an ideal gas that is trapped at every collision, and then either leaves or takes this step, on 15 sites a nm².", "collisions_per_site_and_s_at_10_Pa": [12000.0, 11000.0, 10000.0], "log10_chance_per_collision": {"rev-vdW-DF2": [-5.1, -4.9, -4.7], "r²SCAN+rVV10": [-2.7, -2.9, -3.1], "optB88-vdW": [-4.9, -4.7, -4.6], "RPBE": [-14.9, -13.0, -11.6], "range": [12.2, 10.1, 8.5], "range_without_RPBE": [2.4, 2.0, 1.6]}}}, "in_rev-vdW-DF2": {"apart": {"HCOOH*": "O to 1 Rh", "CHOH*": "C to 2 Rh", "O*": "O to 4 Rh"}, "along_the_path": {"before": {"eV_against_the_top_on_the_structures_mesh": -0.65, "parting_O1–C2_Å": 1.37, "bonded": "O to 2 Rh; C to 1 Rh"}, "top": {"eV_against_the_top_on_the_structures_mesh": 0.0, "parting_O1–C2_Å": 1.99, "bonded": "O to 2 Rh; C to 1 Rh"}, "after": {"eV_against_the_top_on_the_structures_mesh": -0.42, "parting_O1–C2_Å": 3.24, "bonded": "O to 2 Rh; C to 1 Rh"}}, "at_the_top": {"bonds_to_the_slab_Å": {"O1–Rh(s)": [1.96, 1.96], "C2–Rh(s)": [1.98]}, "own_bonds_Å": {"C2–H3": 1.1, "C2–O4": 1.33, "O4–H5": 0.99}, "bader_charge_e": -0.55, "bader_charges_e": {"O1": -0.74, "C2": 0.62, "H3": 0.09, "O4": -1.07, "H5": 0.56}, "work_function_eV": {"clean": 5.37, "with_it": 5.33}, "d_band_centre_of_the_bonded_atoms_when_clean_eV": -1.69, "largest_move_of_a_slab_atom_Å": 0.13, "wavenumbers_cm-1": "358i 70 138 208 265 419 446 487 569 928 1134 1211 1339 2966 3405", "structure_Å": "O1 0.00 0.00 1.45; C2 0.74 -1.79 1.90; H3 -0.22 -2.05 2.37; O4 1.65 -1.51 2.83; H5 2.52 -1.36 2.40; Rh(s) -1.43 0.23 0.12; Rh(s) 1.36 0.29 0.08; Rh(s) 1.26 -2.44 0.11"}}, "notes": ["No barrier was sought between the gas and its adsorbed state."], "run_times": ["a search for a fragment's poses with the learned potential PET-MAD (85 atoms): 1,050 s on 16 vCPUs (Intel Xeon).", "a search for a step's saddles with the learned potential PET-MAD (85 atoms): 813 s on 16 vCPUs (Intel Xeon).", "rev-vdW-DF2 search for a saddle and its ends in our DFT code, with the learned potential PET-MAD choosing the steps (85 atoms): 911 s on 16 vCPUs (AMD EPYC).", "rev-vdW-DF2 relaxation of a slab in our DFT code (80 atoms): 67 s on 16 vCPUs (Intel Xeon).", "rev-vdW-DF2 single point on a slab in our DFT code, with a search for lower electronic states, 3 runs (80 to 85 atoms): 36 to 509 s each on 16 vCPUs (AMD EPYC).", "r²SCAN+rVV10 single point on a slab in our DFT code, with a search for lower electronic states, 2 runs (80 to 85 atoms): 157 to 288 s each on 16 vCPUs (AMD EPYC).", "optB88-vdW single point on a slab in our DFT code, with a search for lower electronic states, 2 runs (80 to 85 atoms): 93 to 129 s each on 16 vCPUs (AMD EPYC, Intel Xeon).", "RPBE single point on a slab in our DFT code, with a search for lower electronic states, 2 runs (80 to 85 atoms): 111 to 153 s each on 16 vCPUs (Intel Xeon).", "searches for saddles and their ends with a learned potential, and not DFT (85 atoms): 22 s on one shared H100.", "rev-vdW-DF2 force constants of an adsorbate by finite differences in our DFT code (85 atoms): 1,608 s on 16 vCPUs (Intel Xeon)."]}